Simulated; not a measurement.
{"formula": "Zr3Ni", "space_group": "P4/mmm", "property": "Bader charges", "method": {"name": "r²SCAN, with Bader's analysis of the density", "program": "our DFT code", "known_error": "In our tests on over 100 crystals, our DFT code's and VASP's mean charges of an element differed by 0.01 e in the median, and by about 0.3 e at most, in perchlorates, where our DFT code's match a calculation with all the electrons."}, "notes": ["Sites are numbered by element in the order of the structure's list, and are given only where an element's atoms differ by 0.05 e or more.", "A Bader charge is not an oxidation state: in a salt it's usually smaller, and in an alloy it also counts how the atoms share the space.", "Our own script averages the atoms' charges, and gives any maximum of the density on a bond between two like atoms of a non-metal or metalloid to those atoms.", "Electrons between the atoms, as in an electride, count as an atom's unless the density has a maximum there."], "caution": "The crystal's structure or ground state is in some doubt; see the notes after the results.", "values": {"mean_charges_e": {"Zr": 0.52, "Ni": -1.44}, "charges_of_unlike_sites_e": {"Zr1": 0.19, "Zr2": 0.69}, "mean_basin_volumes_Å3": {"Zr": 19.4, "Ni": 19.3}, "electrons_outside_the_atoms_per_formula_unit": 0.12}, "structure": {"cell": {"a": 3.223, "c": 7.536}, "sites": [["Zr", "1a", 0, 0, 0], ["Zr", "2h", 0.5, 0.5, 0.2884], ["Ni", "1b", 0, 0, 0.5]], "relaxed_in": "r²SCAN", "starting_structure": "a calculated one from the Alexandria database"}, "ground_state": {"method": "r²SCAN", "program": "our DFT code", "energy_above_hull_meV_per_atom": 60, "magnetic_order": "none"}, "notes_on_the_results": {"notes": ["The density has maxima away from the nuclei, whose 0.12 electrons per formula unit belong to no atom.", "The remaining notes are on the crystal's structure and ground state.", "Another structure of this formula, one built by analogy with a form of Zr₃Fe, in space group Cmcm, lies 55 meV per atom below the crystal."]}, "run_times": {"this_property": ["Our DFT code, r²SCAN single point with Bader charges (4 atoms, 2,700 k-points): 48 s on 4 vCPUs (Intel Xeon)."]}}